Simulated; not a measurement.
{"formula": "Ti4N", "space_group": "Pm-3m", "property": "plasma frequency and Fermi velocity", "method": {"name": "r²SCAN", "program": "The DFT code and BoltzTraP2 26.3.1", "known_error": "In our tests on 28 metals, its plasma frequencies missed the measured ones by 13% in the median and were mostly too high, most of all in the magnets Fe and FeSn, at 1.7 and 2.6 times the measured."}, "notes": ["BoltzTraP2 interpolated the bands from 328 irreducible k-points. The sums over the Fermi surface are at 300 K, without spin–orbit coupling. The plasma frequency is Drude's, unscreened. All electrons are taken to have one mean free path λ, which isn't calculated. Correlations that make electrons heavier are left out.", "These are the figures of the magnetic order that is given, and can change much with that order."], "caution": "The crystal's structure or ground state is in some doubt; see the notes after the results.", "values": {"plasma_frequency_eV": 2.83, "rms_fermi_velocity_1e5_m_per_s": 2.66, "resistivity_times_mean_free_path_1e-16_ohm_m2": 17.1}, "structure": {"cell": {"a": 4.156}, "sites": [["Ti", "1a", 0, 0, 0], ["Ti", "3c", 0, 0.5, 0.5], ["N", "1b", 0.5, 0.5, 0.5]], "relaxed_in": "r²SCAN", "starting_structure": "a calculated one from the Alexandria database"}, "ground_state": {"method": "r²SCAN", "program": "dft", "energy_above_hull_meV_per_atom": 58, "magnetic_order": "antiferromagnetic"}, "notes_on_the_results": {"notes": ["On their own k-mesh, these sums have 0.62 states per eV and atom at the Fermi level.", "The remaining notes are on the crystal's structure and ground state.", "Another structure of this formula, one from Alexandria in space group P2/m, lies 30 meV per atom below the crystal.", "DFT often gives a metal weak moments that the real one lacks, so this one's may not be real."]}, "run_times": {"this_property": ["r²SCAN single point with band energies (10 atoms, 9×9×9 k-mesh, bands at 29 k-points, spin-polarised): 27 s on 4 vCPUs (AMD EPYC).", "r²SCAN single point with band energies, 6 runs (10 atoms, 9×9×9 k-mesh, spin-polarised): from 11 s (bands at 56 k-points) to 29 s (bands at 320 k-points) on 16 vCPUs (AMD EPYC), summing to 1.9 min.", "BoltzTraP2, band interpolation and Boltzmann transport, 4 runs (10 atoms): from 8 s (18 bands, 29 irreducible k-points) to 11 s (18 bands, 328 irreducible k-points) on 4 vCPUs (AMD EPYC), summing to 36 s.", "Together these used 34 vCPU-minutes."]}}